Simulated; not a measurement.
{"formula": "NbIrSn", "space_group": "F-43m", "property": "vacancy", "of": {"defect": "Nb vacancy", "charge": 0}, "method": {"name": "r²SCAN supercell, relaxed in a fixed cell", "program": "dft", "known_error": "In 25 pure metals the vacancy's energy was 0.3 eV from the measured one on average and up to 1.1 eV off, and five vacancies other than O's in compounds with a gap were 0.2 to 1.1 eV too low; no alloy or metallic compound was checked, and of magnetic compounds only two oxides, whose O vacancies were 0.3 and 0.9 eV too high."}, "notes": ["It is in a supercell of 60 atoms that repeats every 11.6 Å.", "In the compound the chemical potential of Nb is at most its element's, and wherever it is lower, the vacancy costs less by as much.", "Only the neutral defect was calculated, though in a crystal with a gap a charged one may cost less.", "The values leave out spin–orbit coupling.", "The remaining notes are on the crystal's structure and ground state.", "In an intermetallic compound, boride, carbide or silicide of a transition metal, the gap in r²SCAN can be too wide as well as too narrow."], "values": {"formation_energy_with_its_atom_put_in_its_element_eV": 4.66, "the_same_with_no_atom_moved_eV": 4.78, "element_as": "bcc Nb (space group Im-3m)", "change_of_net_moment_muB": 1.0}, "structure": {"cell": {"a": 6.202}, "sites": [["Nb", "4a", 0, 0, 0], ["Ir", "4c", 0.25, 0.25, 0.25], ["Sn", "4b", 0.5, 0.5, 0.5]], "relaxed_in": "r²SCAN", "starting_structure": "a calculated one from the Alexandria database"}, "ground_state": {"method": "r²SCAN", "program": "dft", "energy_above_hull_meV_per_atom": 0, "magnetic_order": "none"}, "notes_on_the_results": {"notes": ["Relaxing moves the nearest atoms: 4 Ir by 0.03 Å outwards; 6 Sn by 0.02 Å inwards.", "The crystal's gap in r²SCAN is 0.87 eV, and the vacancy leaves 1.0 electrons in it, about 0.4 eV above the valence band, and 5.0 empty states in it, about 0.6 eV above the valence band.", "A learned potential (PET-OMat) gave DFT its first guess, and found no other low minimum by pushing the atoms around this vacancy."]}, "run_times": {"this_property": ["The learned potential PET-OMat, relaxations of a supercell with a vacancy (59 atoms, 1 defect position): 36 s on 16 vCPUs (AMD EPYC).", "r²SCAN relaxation in a fixed cell, 3 runs (2×2×2 k-mesh): from 23 s (60 atoms, 4 steps) to 35 s (59 atoms, spin-polarised, 2 steps) on 16 vCPUs (AMD EPYC), summing to 87 s.", "r²SCAN single point, 4 runs (59 atoms, spin-polarised): from 26 s (2×2×2 k-mesh) to 92 s (32 k-points) on 16 vCPUs (AMD EPYC), summing to 2.9 min.", "r²SCAN single point, 2 runs (3 atoms): 4 s (160 k-points) and 9 s (640 k-points) on 4 vCPUs (Intel Xeon).", "Together these used 80 vCPU-minutes.", "Its runs, timed or not, include those on the perfect crystal, but not any shared ones behind its element's energy."]}}